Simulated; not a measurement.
{"formula": "Rb2UI6", "space_group": "P2_1/c", "property": "Bader charges", "method": {"name": "r²SCAN+U (U = 1 eV on uranium), with Bader's analysis of the density", "program": "our DFT code", "known_error": "In our tests on over 100 crystals, our DFT code's and VASP's mean charges of an element differed by 0.01 e in the median, and by about 0.3 e at most, in perchlorates, where our DFT code's match a calculation with all the electrons."}, "notes": ["A Bader charge is not an oxidation state: in a salt it's usually smaller, and in an alloy it also counts how the atoms share the space.", "Our own script averages the atoms' charges, and gives any maximum of the density on a bond between two like atoms of a non-metal or metalloid to those atoms.", "The values leave out spin–orbit coupling.", "The remaining notes are on the crystal's structure and ground state.", "The ground state's moments on uranium are the spins alone, without the orbital moments that spin–orbit coupling brings. The real moments on uranium, and their order, may be quite different, or they may vanish.", "In our tests on UO₂, CeO₂ and CeF₃, the gap in r²SCAN+U was about 1 to 3 eV too narrow (against the measured gaps in Chen and Kaltsoyannis, J. Phys. Chem. C 126, 11426, 2022; Lukens et al., Chemical Science, 2023; and Itoh et al., Journal of Luminescence, 2009).", "With spin–orbit coupling a gap in r²SCAN+U is usually too narrow, so it needn't be nearer the real one than the gap without.", "r²SCAN+U can choose the wrong magnetic order, or give one to a crystal that really has none."], "caution": "The crystal's structure or ground state is in some doubt; see the notes after the results.", "structure": {"cell": {"a": 8.202, "b": 9.035, "c": 14.119, "beta": 124.45}, "sites": [["Rb", "4e", 0.2775, 0.0859, 0.7474], ["U", "2a", 0, 0, 0], ["I", "4e", 0.1696, 0.0153, 0.2529], ["I", "4e", 0.2209, 0.7119, 0.0392], ["I", "4e", 0.348, 0.1821, 0.0437]], "relaxed_in": "r²SCAN+U (U = 1 eV on uranium)", "starting_structure": "a calculated one from the Alexandria database"}, "values": {"mean_charges_e": {"Rb": 0.85, "U": 2.03, "I": -0.62}, "mean_basin_volumes_Å3": {"Rb": 31.1, "U": 21.9, "I": 56.0}}, "ground_state": {"method": "r²SCAN+U", "program": "our DFT code", "energy_above_hull_meV_per_atom": 0, "magnetic_order": "antiferromagnetic", "kind_of_order_is_decided_in_this_method": false}, "notes_on_the_results": {"notes": ["The basins leave out 3% of the cell, where the density is under 0.001 electrons per bohr³.", "The remaining notes are on the crystal's structure and ground state.", "The magnetic order is undecided, since the lowest states are too close to rank with confidence. The spins lie 8.2 Å or more apart and hardly couple, so they would be paramagnetic at all but the lowest temperatures.", "The gap depends on the order: in r²SCAN+U and on the same k-points, another state, with a net moment of 2.0 μB per formula unit, has a gap that is 0.07 eV narrower.", "The ground state's band edges weren't searched for again with spin–orbit coupling, so its gap with that may be too wide."]}, "run_times": {"this_property": ["Our DFT code, r²SCAN+U single point with Bader charges (18 atoms, 54 k-points, spin-polarised): 3.6 min on 16 vCPUs (Intel Xeon)."]}}